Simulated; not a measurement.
{"formula": "La4Sn2O", "space_group": "P2_1/m", "property": "electric field gradients and quadrupole couplings", "method": {"name": "r²SCAN", "program": "dft", "known_error": "In our tests on 74 crystals, none a known magnet or with a U, 83 quadrupole couplings lay typically 10% from the measured ones, but small ones can be far off, and in four salts with nearly degenerate d orbitals Fe's Mössbauer splittings were mostly 1.6 to 3 times too large."}, "notes": ["The gradients are for atoms at rest. Vzz is the tensor's principal value of largest size. A coupling is the size of eQVzz/h, for the isotope's tabulated quadrupole moment Q (Stone, IAEA, INDC(NDS)-0833, 2021). A site's number counts its element's sites in the structure's order.", "Spin–orbit coupling is left out, which can move the gradients at and beside Sn. In our tests it moved some heavy elements' by next to nothing, and Bi's in Bi₂Se₃ by over half.", "The gradients are those of the magnetic state, whose order, uneven filling of the orbitals or slight distortion can give a site a gradient or an asymmetry that the structure's symmetry forbids. Where it makes a site's atoms differ, the largest is given. An NQR line leaves out the hyperfine field of that order, which would split it.", "The remaining notes are on the crystal's structure and ground state.", "r²SCAN can give a metal moments that are too large, or that the real one lacks, and can choose the wrong order."], "caution": "Some of these results are doubtful; see the notes after them.", "values": {"sites": {"La1": {"Vzz_1e21_V_per_m2": -12.2, "asymmetry": 0.66, "Vzz_axis": "towards a neighbouring O", "isotope": "139La", "quadrupole_coupling_size_MHz": 60.8, "highest_NQR_line_MHz": 12.4}, "La2": {"Vzz_1e21_V_per_m2": -15.1, "asymmetry": 0.04, "Vzz_axis": "towards a neighbouring O", "isotope": "139La", "quadrupole_coupling_size_MHz": 75.0, "highest_NQR_line_MHz": 16.1}, "La3": {"Vzz_1e21_V_per_m2": 8.66, "asymmetry": 0.22, "Vzz_axis": "at 58° to its shortest bond (to O)", "isotope": "139La", "quadrupole_coupling_size_MHz": 43.1, "highest_NQR_line_MHz": 9.2}, "Sn1": {"Vzz_1e21_V_per_m2": 10.1, "asymmetry": 0.31}, "Sn2": {"Vzz_1e21_V_per_m2": 6.7, "asymmetry": 0.19}, "O": {"Vzz_1e21_V_per_m2": -0.9, "asymmetry": 0.39, "isotope": "17O", "quadrupole_coupling_size_MHz": 0.556, "highest_NQR_line_MHz": 0.162}}}, "structure": {"cell": {"a": 6.634, "b": 6.995, "c": 9.689, "beta": 107.99}, "sites": [["La", "2e", 0.1915, 0.25, 0.0412], ["La", "2e", 0.7389, 0.25, 0.6507], ["La", "4f", 0.2621, 0.516, 0.7147], ["Sn", "2e", 0.2444, 0.25, 0.4013], ["Sn", "2e", 0.6683, 0.25, 0.9636], ["O", "2e", 0.0999, 0.25, 0.7786]], "relaxed_in": "r²SCAN", "starting_structure": "a calculated one from the Alexandria database"}, "ground_state": {"method": "r²SCAN", "program": "dft", "energy_above_hull_meV_per_atom": 46, "magnetic_order": "ferromagnetic", "kind_of_order_is_decided_in_this_method": false}, "notes_on_the_results": {"notes": ["At Sn1, Sn2 and O, a coarser mesh of k-points may change the gradient by up to a quarter, or by 0.04 × 10²¹ V/m² where it is small.", "The remaining notes are on the crystal's structure and ground state.", "Another structure of this formula, one from Alexandria in space group I4/mmm, lies 11 meV per atom below the crystal."]}, "run_times": {"this_property": ["r²SCAN single point with electric field gradients, 2 runs (14 atoms, spin-polarised): 86 s (216 k-points) and 2.0 min (420 k-points) on 16 vCPUs (AMD EPYC)."]}}